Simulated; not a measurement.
{"material": "amorphous Sb₂₄Ga₁₉Se₅₀S₇", "family": "selector and phase-change alloys", "design": {"base": "Se", "second": "Ga", "second_percent": 19, "third": "Sb", "third_percent": 24, "fourth": "S", "fourth_percent": 7}, "nominal_atomic_percent": {"Ga": 19.0, "S": 7.0, "Sb": 24.0, "Se": 50.0}, "method": "One cell of this glass, which learned potentials quenched from the melt and DFT then relaxed. One cell's values scatter about the glass's. The melts were cooled under a load, which was chosen to bring six trial glasses near their measured densities. So fast a quench leaves more disorder than a real glass has, and the composition may really crystallise or unmix. VASP then calculated the cells in r²SCAN+rVV10 at one k-point, without spin. A cell counts as relaxed if no force is over 0.15 eV/Å. A learned potential proposes how the ions follow a strain or a field, and directions in which it slides are pinned. That can leave one cell's modulus a fifth too high. The moduli are Voigt's averages, an upper bound. Neighbours are counted within 0.4 Å of the sum of their covalent radii but not across four-membered rings, and their means are over the atoms. The mean bond length averages each kind of bond's median. The formation energy is from the elements' crystals and molecules, whose runs had their own cutoff and k-meshes, with no correction. The electrons' responses are plain r²SCAN's. The spectrum is of independent electrons on a finer mesh, with the empty bands raised by HSE06's shift. Tauc's line is fitted where α is 100,000 to 400,000 per cm. The index is at 1550 nm, from that spectrum alone. The index leaves out the defects' absorption, below the Tauc gap or under 0.25 eV in r²SCAN. A nearly gapless cell's index can be a fifth from the others'.", "check_against_measurements": {"summary": "Against measurements on chalcogenide films and glasses, this method's mean error, and its root-mean-square error in a change, were: density 3% low and 4% (32 cases, and 1 with no value); Young's modulus 14% low and 20% (32 cases); index 7% high and 11% (18 cases); dielectric constant κ 4% high and 24% (8 cases, and 2 with no value); Tauc gap 22% low and 29% (27 cases). Over amorphous materials of all sorts, they were 1% high and 2% for 50 bond lengths, and 1% high and 13% for 53 coordination numbers. Between like materials the Tauc gap did no better than predicting no change. There were too few cases to judge dielectric constant κ. No formation energy or thermal conductivity was compared.", "properties": {"density": {"bar": "met", "least_change_taken_as_resolved": "10%"}, "Young's modulus": {"bar": "missed, with an error in a change of 20%, against a bar of 13% and 44% for predicting no change", "least_change_taken_as_resolved": "22%"}, "refractive index": {"bar": "missed, with an error in a change of 11%, against a bar of 3.5% and 22% for predicting no change", "least_change_taken_as_resolved": "13%"}, "mean bond length": {"bar": "missed, with an error in a change of 2.7% among films, against a bar of 2% and 22% for predicting no change", "least_change_taken_as_resolved": "4%"}, "mean coordination number": {"bar": "missed, with an error in a change of 13% (15% among films), against a bar of 10% and 69% for predicting no change", "least_change_taken_as_resolved": "17%"}}, "failed": {"Tauc gap, between like materials": "an error in a change of 29%, against a bar of 9% and 24% for predicting no change"}}, "atoms_in_the_cell": {"Ga": 19, "S": 7, "Sb": 23, "Se": 49}, "density_g_per_cm3": 5.032, "youngs_modulus_gpa": 30.371, "mean_coordination": 2.857, "mean_bond_length_angstrom": 2.538, "formation_energy_ev_per_atom": -0.398, "static_dielectric_constant": 20.348, "refractive_index": 3.122, "tauc_gap_ev": 1.184, "bulk_modulus_gpa": 22.353, "shear_modulus_gpa": 11.924, "electronic_dielectric_constant": 9.389, "hse06_gap_between_levels_at_gamma_ev": 1.102, "failures": [], "structure_from_the_learned_potential": {"cubic_cell_side_angstrom": 13.857, "positions_angstrom": {"Ga": [[11.868, 13.152, 13.647], [9.965, 12.906, 10.804], [12.958, 4.478, 10.04], [13.05, 9.762, 7.876], [0.444, 7.666, 10.627], [12.958, 10.548, 11.346], [1.081, 13.387, 13.099], [10.691, 7.269, 10.558], [10.153, 1.657, 1.848], [13.823, 1.158, 2.724], [3.911, 11.496, 12.349], [1.974, 4.837, 12.33], [2.731, 11.946, 2.218], [12.696, 2.961, 13.568], [6.315, 2.422, 1.376], [9.589, 8.4, 6.855], [9.356, 4.423, 1.297], [1.299, 4.898, 2.15], [8.155, 9.767, 3.921]], "S": [[10.56, 6.194, 0.547], [9.929, 1.273, 10.263], [10.036, 3.433, 3.235], [13.462, 3.273, 1.877], [2.292, 4.799, 4.246], [13.541, 4.695, 12.338], [9.856, 0.104, 5.001]], "Sb": [[5.937, 7.774, 5.653], [11.775, 6.867, 2.623], [3.428, 8.101, 7.006], [4.785, 4.697, 3.676], [2.17, 7.912, 4.368], [3.523, 7.566, 0.512], [10.994, 1.202, 8.074], [7.106, 1.098, 11.755], [7.626, 6.119, 8.964], [9.146, 8.636, 0.854], [5.803, 10.613, 1.624], [3.653, 5.279, 7.715], [7.163, 10.127, 11.787], [6.408, 13.191, 5.747], [5.189, 11.285, 8.304], [5.405, 0.139, 9.42], [13.118, 10.674, 4.595], [3.432, 13.69, 6.076], [5.137, 4.306, 11.851], [11.325, 5.103, 7.155], [0.769, 3.183, 6.324], [9.014, 12.592, 6.883], [7.888, 1.558, 4.466]], "Se": [[0.286, 6.959, 1.549], [2.61, 13.155, 11.33], [13.549, 11.394, 13.574], [8.337, 7.351, 11.171], [12.994, 11.919, 6.848], [9.631, 6.352, 5.677], [0.331, 0.899, 5.078], [12.356, 8.232, 12.065], [8.12, 7.572, 2.96], [1.96, 10.786, 4.211], [12.822, 4.478, 5.089], [11.792, 13.748, 2.185], [4.908, 12.815, 2.674], [13.322, 8.414, 5.873], [10.654, 4.911, 10.401], [10.885, 8.965, 8.789], [7.193, 1.013, 7.736], [2.769, 11.694, 7.581], [2.475, 7.117, 11.715], [1.854, 0.272, 1.436], [6.07, 12.164, 13.239], [9.934, 10.31, 5.423], [5.115, 6.301, 9.716], [6.0, 10.286, 4.837], [8.405, 11.138, 1.972], [4.747, 9.897, 10.627], [2.808, 10.371, 0.328], [5.064, 1.786, 13.246], [9.614, 3.164, 7.108], [4.408, 7.822, 3.066], [13.353, 2.416, 8.763], [0.291, 6.142, 8.834], [11.443, 9.322, 1.876], [8.032, 11.742, 9.85], [4.85, 2.141, 3.288], [7.339, 8.543, 7.854], [5.848, 7.824, 13.408], [7.054, 3.332, 10.445], [7.931, 0.65, 1.955], [13.115, 0.949, 12.315], [5.653, 4.527, 6.192], [3.556, 1.485, 8.022], [7.035, 4.646, 0.984], [12.074, 12.227, 9.988], [9.671, 12.57, 13.127], [3.116, 4.555, 0.635], [2.952, 3.315, 10.8], [0.855, 9.863, 9.708], [10.269, 2.731, 13.528]]}}, "structure_relaxed_by_dft": {"cubic_cell_side_angstrom": 13.945, "positions_angstrom": {"Ga": [[11.97, 13.158, 13.724], [10.075, 12.907, 10.842], [13.03, 4.494, 10.088], [13.114, 9.836, 7.903], [0.446, 7.687, 10.673], [13.077, 10.602, 11.366], [1.101, 13.435, 13.179], [10.743, 7.33, 10.592], [10.21, 1.582, 1.814], [13.907, 1.134, 2.695], [3.972, 11.582, 12.391], [1.997, 4.87, 12.379], [2.775, 11.999, 2.227], [12.797, 2.963, 13.668], [6.354, 2.411, 1.406], [9.601, 8.457, 6.872], [9.435, 4.389, 1.353], [1.306, 4.891, 2.186], [8.036, 9.88, 3.951]], "S": [[10.609, 6.217, 0.673], [9.969, 1.213, 10.378], [10.134, 3.326, 3.255], [13.535, 3.274, 1.906], [2.314, 4.789, 4.299], [13.639, 4.683, 12.391], [9.984, 0.119, 5.01]], "Sb": [[5.928, 7.869, 5.716], [11.861, 6.881, 2.728], [3.409, 8.124, 7.076], [4.815, 4.693, 3.738], [2.144, 7.928, 4.419], [3.477, 7.594, 0.539], [11.009, 1.242, 8.164], [7.288, 1.093, 11.877], [7.654, 6.145, 8.99], [9.194, 8.7, 0.948], [5.826, 10.682, 1.471], [3.704, 5.259, 7.768], [7.259, 10.211, 11.785], [6.494, 13.348, 6.046], [5.322, 11.909, 8.623], [5.227, 0.691, 9.714], [13.238, 10.837, 4.605], [3.357, 13.732, 5.937], [5.222, 4.284, 12.006], [11.395, 5.131, 7.158], [0.815, 3.13, 6.359], [9.206, 12.562, 6.795], [7.963, 1.543, 4.555]], "Se": [[0.276, 6.957, 1.61], [2.613, 13.219, 11.396], [13.684, 11.42, 13.631], [8.371, 7.408, 11.192], [13.046, 12.008, 6.91], [9.676, 6.406, 5.687], [0.324, 0.842, 5.046], [12.422, 8.295, 12.1], [8.113, 7.656, 3.06], [1.972, 10.817, 4.22], [12.901, 4.499, 5.126], [11.878, 13.777, 2.165], [4.95, 12.824, 2.687], [13.366, 8.541, 5.851], [10.729, 4.971, 10.443], [10.949, 8.998, 8.788], [7.119, 1.146, 7.924], [2.958, 11.74, 7.552], [2.496, 7.164, 11.763], [1.877, 0.24, 1.438], [6.145, 12.289, 13.253], [9.952, 10.354, 5.376], [5.162, 6.304, 9.764], [5.963, 10.411, 4.995], [8.426, 11.201, 1.978], [4.831, 10.049, 10.637], [2.899, 10.447, 0.328], [5.152, 1.796, 13.34], [9.624, 3.21, 7.216], [4.376, 7.908, 3.078], [13.387, 2.422, 8.801], [0.302, 6.148, 8.884], [11.504, 9.344, 1.982], [8.257, 11.63, 9.813], [4.921, 2.135, 3.368], [7.353, 8.591, 7.892], [5.792, 7.899, 13.539], [7.179, 3.413, 10.601], [7.965, 0.628, 2.0], [13.198, 0.916, 12.434], [5.752, 4.633, 6.239], [3.247, 1.675, 7.559], [7.104, 4.648, 1.079], [12.227, 12.325, 10.037], [9.794, 12.526, 13.169], [3.096, 4.576, 0.634], [3.028, 3.357, 10.874], [0.859, 9.884, 9.722], [10.361, 2.733, 13.617]]}}, "run_times": ["melt and quench on a learned NEP in LAMMPS, and an anneal on PET-MAD-S 1.6, 6 runs (98 to 102 atoms): 777 to 1,399 s each on 4 vCPUs (AMD EPYC, Intel Xeon).", "r²SCAN+rVV10 relaxation in VASP, 6 runs (98 to 102 atoms): 633 to 1,966 s each on 16 vCPUs (AMD EPYC).", "r²SCAN response to a field in VASP, 4 runs (98 to 102 atoms): 1,187 to 7,247 s each on 16 vCPUs (AMD EPYC, Intel Xeon).", "r²SCAN+rVV10 force constants in VASP, 4 runs (98 to 102 atoms): 376 to 816 s each on 16 vCPUs (AMD EPYC, Intel Xeon).", "r²SCAN+rVV10 elastic constants in VASP, 6 runs (98 to 102 atoms): 679 to 1,713 s each on 16 vCPUs (AMD EPYC, Intel Xeon).", "HSE06 levels in VASP, 4 runs (98 to 102 atoms): 154 to 292 s each on 16 vCPUs (AMD EPYC, Intel Xeon).", "r²SCAN optical spectrum in VASP, 4 runs (98 to 102 atoms): 424 to 905 s each on 16 vCPUs (AMD EPYC, Intel Xeon)."]}